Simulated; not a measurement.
{"formula": "CaIrPtAl2", "space_group": "P4/nmm", "property": "orbital make-up of the electronic states", "method": {"name": "r²SCAN, with Löwdin's projections of the states", "program": "our DFT code", "known_error": "In our tests on 61 crystals, our DFT code and VASP agreed within 0.05 eV on a centre and 1 point on a share nine times in ten, but another choice of orbitals often changes a share by 10 to 60% of itself, and typically moves a centre by 0.1 eV, or by 0.3 for an early metal's d and 0.7 for a metal's p."}, "notes": ["Our DFT code projects the states on free atoms' orbitals, made orthogonal by Löwdin's method, and our own script averages over energy, so counts and shares are approximate.", "A shell's centre is the mean energy of the middle 80% of its filled states, over all its element's atoms, and its marks are the means around their 10% and 90% points. Its count includes its share of the bonds, so a formally empty shell has one too.", "Energies are from the Fermi level, and states are counted down to −12 eV, or −17 for Al 3p. A shell may have gaps between its marks, so its centre is a mean and needn't be a level. Weight in a distant band can pull a mark far out, and the centre too.", "Densities of states are of both spins, and are converged to about 5%, except beside narrow peaks and in dips. Those at the Fermi level are averaged over about 0.1 eV, so beside a steep edge they take in its tail.", "The rest of the states lies in shells that aren't named, such as most elements' outer s, or in no orbital, as between the atoms. Most metals' empty p shells aren't projected on, so their neighbours' counts and shares take in part of that weight.", "The empty d shell of Ca is projected on for the shares, and not for the counts.", "The d shell of Ca is wide enough to take in part of the neighbours' states, so its weight at the Fermi level can be too high.", "These states are calculated without spin–orbit coupling, which would split Ir 5d and Pt 5d."], "structure": {"origin_choice": 2, "cell": {"a": 4.284, "c": 10.022}, "sites": [["Ca", "2c", 0.25, 0.25, 0.2316], ["Ir", "2a", 0.75, 0.25, 0], ["Pt", "2c", 0.25, 0.25, 0.6304], ["Al", "2b", 0.75, 0.25, 0.5], ["Al", "2c", 0.25, 0.25, 0.8808]], "relaxed_in": "r²SCAN", "starting_structure": "a calculated one from the Open Quantum Materials Database"}, "values": {"filled_shells": {"Ir 5d": {"electrons_per_atom": 8.3, "centre_eV": -2.64, "lower_mark_eV": -4.7, "upper_mark_eV": -1.2}, "Pt 5d": {"electrons_per_atom": 9.2, "centre_eV": -3.93, "lower_mark_eV": -5.2, "upper_mark_eV": -2.7}, "Al 3p": {"electrons_per_atom": 2.2, "centre_eV": -3.48, "lower_mark_eV": -6.7, "upper_mark_eV": -0.6}}, "states_at_the_fermi_level_per_eV_per_atom": 0.36, "mean_states_per_eV_per_atom_in_ranges_from_the_fermi_level": {"−1.5 to 0 eV": 0.43, "−0.3 to 0 eV": 0.37, "0 to 0.3 eV": 0.37, "0 to 1.5 eV": 0.37}, "shares_at_the_fermi_level_percent": {"Al 3p": 43, "Ir 5d": 14, "Ca 3d": 14, "Pt 5d": 11, "the rest": 18}, "states_at_the_fermi_level_per_eV_per_atom_of_its_element": {"Ca 3d": 0.25, "Ir 5d": 0.25, "Pt 5d": 0.19, "Al 3p": 0.39}}, "ground_state": {"method": "r²SCAN", "program": "our DFT code", "energy_above_hull_meV_per_atom": 35, "magnetic_order": "none"}, "notes_on_the_results": {"notes": ["Within 1.5 eV of the Fermi level the density of states, per eV and atom and averaged over about 0.1 eV, is highest (0.70) at the lower end of that range. Within 1.5 eV of the Fermi level it is lowest (0.32) at +0.40 eV."]}, "run_times": {"this_property": ["Our DFT code, r²SCAN single point with density of states, 2 runs (10 atoms, 256 k-points, 1,575-point k-mesh for the density of states): 13 to 14 s each on 16 vCPUs (AMD EPYC).", "Of these, the runs added for the analysis of the shells (methods run: r²SCAN) used 3.5 vCPU-minutes.", "Of these, the runs added for the analysis of the Fermi level (methods run: r²SCAN) used 3.7 vCPU-minutes.", "A calculation may also rest on runs that weren't added for it."]}}